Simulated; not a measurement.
{"material": "amorphous Ge₄₃Si₂₁S₃₆", "family": "infrared chalcogenide glasses", "design": {"base": "Ge", "second": "Si", "second_percent": 21, "third": "S", "third_percent": 36, "fourth": null, "fourth_percent": 0}, "nominal_atomic_percent": {"Ge": 43.0, "S": 36.0, "Si": 21.0}, "method": "One cell of this glass, which learned potentials quenched from the melt and DFT then relaxed. One cell's values scatter about the glass's. The melts were cooled under a load, which was chosen to bring six trial glasses near their measured densities. So fast a quench leaves more disorder than a real glass has, and the composition may really crystallise or unmix. VASP then calculated the cells in r²SCAN+rVV10 at one k-point, without spin. A cell counts as relaxed if no force is over 0.15 eV/Å. A learned potential proposes how the ions follow a strain or a field, and directions in which it slides are pinned. That can leave one cell's modulus a fifth too high. The moduli are Voigt's averages, an upper bound. Neighbours are counted within 0.4 Å of the sum of their covalent radii but not across four-membered rings, and their means are over the atoms. The mean bond length averages each kind of bond's median. The formation energy is from the elements' crystals and molecules, whose runs had their own cutoff and k-meshes, with no correction. The electrons' responses are plain r²SCAN's. The spectrum is of independent electrons on a finer mesh, with the empty bands raised by HSE06's shift. Tauc's line is fitted where α is 100,000 to 400,000 per cm. The index is at 1550 nm, from that spectrum alone. The index leaves out the defects' absorption, below the Tauc gap or under 0.25 eV in r²SCAN. A nearly gapless cell's index can be a fifth from the others'.", "check_against_measurements": {"summary": "Against measurements on chalcogenide films and glasses, this method's mean error, and its root-mean-square error in a change, were: density 3% low and 4% (32 cases, and 1 with no value); Young's modulus 14% low and 20% (32 cases); index 7% high and 11% (18 cases); dielectric constant κ 4% high and 24% (8 cases, and 2 with no value); Tauc gap 22% low and 29% (27 cases). Over amorphous materials of all sorts, they were 1% high and 2% for 50 bond lengths, and 1% high and 13% for 53 coordination numbers. Between like materials the Tauc gap did no better than predicting no change. There were too few cases to judge dielectric constant κ. No formation energy or thermal conductivity was compared.", "properties": {"density": {"bar": "met", "least_change_taken_as_resolved": "10%"}, "Young's modulus": {"bar": "missed, with an error in a change of 20%, against a bar of 13% and 44% for predicting no change", "least_change_taken_as_resolved": "22%"}, "refractive index": {"bar": "missed, with an error in a change of 11%, against a bar of 3.5% and 22% for predicting no change", "least_change_taken_as_resolved": "13%"}, "mean bond length": {"bar": "missed, with an error in a change of 2.7% among films, against a bar of 2% and 22% for predicting no change", "least_change_taken_as_resolved": "4%"}, "mean coordination number": {"bar": "missed, with an error in a change of 13% (15% among films), against a bar of 10% and 69% for predicting no change", "least_change_taken_as_resolved": "17%"}}, "failed": {"Tauc gap, between like materials": "an error in a change of 29%, against a bar of 9% and 24% for predicting no change"}}, "atoms_in_the_cell": {"Ge": 43, "S": 36, "Si": 21}, "density_g_per_cm3": 3.489, "youngs_modulus_gpa": 53.345, "mean_coordination": 3.26, "mean_bond_length_angstrom": 2.346, "formation_energy_ev_per_atom": -0.136, "static_dielectric_constant": 13.646, "refractive_index": 3.397, "tauc_gap_ev": 0.837, "bulk_modulus_gpa": 38.584, "shear_modulus_gpa": 21.009, "electronic_dielectric_constant": 10.176, "hse06_gap_between_levels_at_gamma_ev": 0.781, "failures": [], "structure_from_the_learned_potential": {"cubic_cell_side_angstrom": 13.322, "positions_angstrom": {"Ge": [[2.387, 1.044, 0.496], [12.789, 4.788, 0.942], [2.353, 0.59, 11.315], [10.223, 1.148, 5.321], [5.548, 7.304, 8.671], [9.055, 6.215, 0.371], [7.875, 6.497, 8.24], [5.5, 11.615, 0.337], [11.43, 3.237, 7.799], [4.289, 1.92, 10.473], [1.659, 9.148, 7.946], [0.249, 1.955, 7.444], [12.69, 0.713, 5.495], [9.244, 3.84, 13.007], [7.302, 2.491, 3.008], [10.849, 2.638, 3.359], [11.687, 5.199, 6.117], [4.144, 9.4, 8.548], [1.729, 11.961, 9.528], [7.327, 0.083, 3.969], [3.054, 4.13, 9.823], [6.63, 1.475, 11.471], [12.687, 9.731, 0.575], [9.553, 3.956, 10.593], [1.504, 10.576, 5.924], [11.144, 2.85, 0.907], [5.411, 4.224, 0.09], [10.912, 10.497, 5.206], [7.694, 4.886, 4.199], [10.961, 6.182, 1.989], [13.221, 1.912, 3.443], [7.278, 2.588, 0.36], [2.89, 3.601, 0.311], [9.142, 2.467, 7.287], [10.296, 4.909, 4.062], [9.074, 12.308, 5.56], [12.989, 11.727, 4.722], [8.435, 1.926, 9.702], [7.661, 4.417, 6.742], [0.131, 11.602, 2.259], [0.689, 4.109, 6.122], [11.825, 8.38, 2.499], [13.122, 10.294, 9.711]], "S": [[8.483, 12.299, 2.363], [4.56, 4.621, 4.559], [1.237, 8.319, 0.632], [6.996, 8.82, 2.456], [3.949, 0.929, 5.332], [12.056, 12.046, 8.392], [4.268, 9.765, 0.143], [11.821, 0.809, 0.204], [4.976, 7.119, 6.47], [6.346, 5.044, 11.409], [9.926, 0.433, 10.597], [0.637, 2.032, 11.077], [0.044, 5.394, 12.125], [11.891, 9.099, 6.721], [8.83, 7.797, 6.682], [10.066, 9.215, 3.626], [5.65, 3.751, 7.649], [4.794, 0.627, 8.675], [9.001, 10.236, 0.033], [5.532, 5.866, 1.674], [9.66, 10.294, 10.084], [11.663, 3.659, 9.968], [6.696, 9.048, 10.866], [0.16, 7.778, 3.969], [9.776, 7.372, 11.882], [8.511, 12.564, 7.755], [3.812, 7.245, 11.759], [3.464, 8.082, 3.48], [5.012, 10.909, 4.534], [2.454, 11.2, 2.265], [3.598, 10.822, 10.379], [5.744, 10.872, 7.874], [5.004, 2.292, 2.436], [2.32, 12.25, 7.289], [1.485, 6.901, 8.505], [11.311, 7.011, 9.179]], "Si": [[1.654, 4.96, 2.035], [5.235, 12.069, 9.557], [4.941, 12.968, 3.881], [6.496, 12.391, 11.532], [4.36, 5.1, 6.622], [3.894, 12.888, 1.768], [9.494, 6.303, 10.057], [8.077, 10.639, 11.479], [1.647, 7.38, 2.485], [7.441, 10.686, 1.439], [3.085, 10.109, 4.087], [6.872, 7.327, 0.86], [5.512, 8.343, 12.506], [10.085, 12.189, 9.165], [1.509, 3.911, 11.654], [0.196, 0.588, 1.492], [4.649, 5.835, 10.382], [10.854, 7.286, 7.104], [1.535, 3.542, 3.912], [3.719, 2.69, 4.122], [2.253, 5.077, 7.674]]}}, "structure_relaxed_by_dft": {"cubic_cell_side_angstrom": 13.232, "positions_angstrom": {"Ge": [[2.391, 1.007, 0.513], [12.697, 4.71, 0.91], [2.356, 0.596, 11.237], [10.114, 1.135, 5.308], [5.539, 7.259, 8.615], [8.966, 6.14, 0.428], [7.861, 6.471, 8.231], [5.517, 11.537, 0.349], [11.082, 3.371, 7.744], [4.282, 1.91, 10.397], [1.594, 9.053, 7.953], [13.121, 2.194, 7.005], [12.592, 0.551, 5.362], [9.187, 3.791, 12.942], [7.303, 2.502, 3.079], [10.778, 2.62, 3.35], [11.668, 5.243, 6.05], [4.08, 9.293, 8.511], [1.705, 11.886, 9.587], [7.289, 0.041, 3.974], [3.064, 4.099, 9.765], [6.573, 1.472, 11.446], [12.618, 9.695, 0.487], [9.499, 3.972, 10.537], [1.527, 10.469, 5.925], [11.073, 2.773, 0.893], [5.384, 4.182, 0.111], [10.769, 10.405, 5.132], [7.733, 4.957, 4.13], [10.927, 6.14, 1.947], [13.127, 1.903, 3.405], [7.234, 2.55, 0.418], [2.875, 3.538, 0.28], [8.921, 2.374, 7.26], [10.29, 4.889, 4.02], [8.951, 12.19, 5.561], [12.904, 11.495, 4.641], [8.339, 1.976, 9.69], [7.646, 4.433, 6.68], [0.116, 11.498, 2.183], [0.773, 4.27, 5.975], [11.736, 8.365, 2.394], [12.98, 10.27, 9.648]], "S": [[8.507, 12.201, 2.366], [4.517, 4.592, 4.529], [1.228, 8.25, 0.557], [6.944, 8.741, 2.475], [3.857, 0.885, 5.306], [11.95, 12.068, 8.32], [4.263, 9.684, 0.185], [11.716, 0.712, 0.198], [5.037, 7.108, 6.376], [6.345, 4.981, 11.336], [9.805, 0.447, 10.568], [0.588, 1.965, 10.883], [0.047, 5.33, 12.004], [11.807, 9.152, 6.745], [8.82, 7.752, 6.634], [9.968, 8.978, 3.653], [5.637, 3.727, 7.573], [4.772, 0.602, 8.6], [8.973, 10.139, 0.044], [5.364, 5.877, 1.632], [9.629, 10.235, 10.007], [11.609, 3.653, 9.868], [6.676, 8.965, 10.78], [0.166, 7.801, 3.895], [9.741, 7.325, 11.884], [8.38, 12.474, 7.729], [3.787, 7.19, 11.674], [3.447, 7.992, 3.468], [5.016, 10.798, 4.5], [2.434, 11.089, 2.244], [3.596, 10.718, 10.352], [5.697, 10.759, 7.812], [5.012, 2.268, 2.448], [2.226, 12.219, 7.327], [1.382, 6.813, 8.479], [11.28, 7.004, 9.182]], "Si": [[1.656, 4.931, 1.978], [5.213, 11.957, 9.495], [4.902, 12.856, 3.876], [6.487, 12.303, 11.447], [4.384, 5.111, 6.574], [3.885, 12.76, 1.771], [9.454, 6.305, 10.046], [8.05, 10.545, 11.404], [1.645, 7.346, 2.426], [7.431, 10.602, 1.461], [3.079, 10.011, 4.069], [6.815, 7.261, 0.884], [5.5, 8.272, 12.435], [9.989, 12.149, 9.104], [1.482, 3.83, 11.536], [0.206, 0.562, 1.463], [4.66, 5.794, 10.309], [10.838, 7.307, 7.126], [1.561, 3.504, 3.821], [3.718, 2.653, 4.102], [2.306, 5.076, 7.635]]}}, "run_times": ["melt and quench on a learned NEP in LAMMPS, and an anneal on PET-MAD-S 1.6, 6 runs (100 atoms): 1,451 to 1,481 s each on 4 vCPUs (AMD EPYC).", "r²SCAN+rVV10 relaxation in VASP, 6 runs (100 atoms): 286 to 1,272 s each on 16 vCPUs (AMD EPYC, Intel Xeon).", "r²SCAN response to a field in VASP, 2 runs (100 atoms): 1,185 to 2,163 s each on 16 vCPUs (AMD EPYC).", "r²SCAN+rVV10 force constants in VASP, 2 runs (100 atoms): 386 to 551 s each on 16 vCPUs (AMD EPYC).", "r²SCAN+rVV10 elastic constants in VASP, 6 runs (100 atoms): 746 to 1,012 s each on 16 vCPUs (AMD EPYC, Intel Xeon).", "HSE06 levels in VASP, 4 runs (100 atoms): 118 to 162 s each on 16 vCPUs (AMD EPYC, Intel Xeon).", "r²SCAN optical spectrum in VASP, 4 runs (100 atoms): 278 to 536 s each on 16 vCPUs (AMD EPYC, Intel Xeon).", "r²SCAN response to a field in VASP, with no result, 2 runs: 44 to 106 s each on 16 vCPUs (AMD EPYC, Intel Xeon)."]}